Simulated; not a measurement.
{"formula": "EuRhF6", "space_group": "P-1", "property": "refractive index and optical absorption", "method": {"name": "r²SCAN by independent particles, moved to HSE06's gap, without excitons, local fields, phonons or spin–orbit coupling", "program": "dft", "known_error": "We have no test on magnets, and in our tests on 54 other crystals with direct gaps over 1.2 eV, it missed the refractive index measured below the gap by 3% on average."}, "notes": ["Spin–orbit coupling, which is left out, splits a partly filled f shell, and may change the gap and this spectrum markedly.", "The onsets share the error of HSE06's gap. We have no test on trivalent europium, whose empty 4f level may set the gap, and in our tests on three chalcogenides of divalent europium, whose gaps start from 4f levels, HSE06 was 1 to 1.5 eV narrower than the measured gap.", "Coordinates of k are in the reciprocal axes of the conventional cell.", "The remaining notes are on the crystal's structure and ground state.", "r²SCAN puts Eu's filled 4f levels too high, which narrows the gap of a compound of divalent Eu or closes it, and its volume can be 5% too small. It also binds trivalent Eu too weakly, by about 0.6 eV for each Eu atom beyond its usual error, in our test against measurement.", "Beside the open 4f shell of trivalent Ce, Eu or Yb, the gap in r²SCAN usually opens at the 4f levels, and was 4 to 8 times too narrow in our tests on five oxides.", "r²SCAN can choose the wrong magnetic order, or give one to a crystal that really has none."], "caution": "Some of these results are doubtful; see the notes after them.", "structure": {"cell": {"a": 5.118, "b": 5.266, "c": 5.706, "alpha": 64.86, "beta": 65.79, "gamma": 62.12}, "sites": [["Eu", "1a", 0, 0, 0], ["Rh", "1h", 0.5, 0.5, 0.5], ["F", "2i", 0.132, 0.7252, 0.7274], ["F", "2i", 0.265, 0.5705, 0.2657], ["F", "2i", 0.4194, 0.1292, 0.7387]], "relaxed_in": "r²SCAN", "starting_structure": "a calculated one from the Alexandria database"}, "values": {"refractive_index_at_long_wavelengths": 1.96, "electronic_permittivity": 3.85, "refractive_index_at_589_nm": 2.74, "refractive_index_at_589_nm_by_polarisation": {"at 36° from a": 2.3, "at 33° from b": 2.61, "at 34° from c": 3.31}, "birefringence_at_long_wavelengths": 0.307, "birefringence_at_589_nm": 1.014, "abbe_number": null, "onset_of_direct_absorption_at_1_per_μm_eV": 2.28, "onset_above_band_gap_eV": 0.0, "onset_of_direct_absorption_at_10_per_μm_eV": 2.3, "direct_absorption_at_589_nm_per_μm": 0, "efficiency_of_an_ideal_solar_cell_0.5_μm_thick_by_direct_absorption_percent": 13.4}, "ground_state": {"method": "r²SCAN", "program": "dft", "energy_above_hull_meV_per_atom": 56, "magnetic_order": "ferromagnetic"}, "notes_on_the_results": {"notes": ["Every transition is moved up by 2.12 eV, which makes the least direct gap 2.28 eV, as in HSE06. That is also its band gap.", "The transition across r²SCAN's least direct gap, at the zone-boundary point k = (0.5, 0.5, 0.5), is forbidden or nearly so: its Kane energy 2|p|²/m is under 0.01 eV. No transition at that point up to 3.0 eV higher has a mean Kane energy of 1 eV. But absorption is strong just above that gap, so the transition across the least direct gap doesn't describe the edge.", "The polarisations' onsets lie close together: their spread, from where one reaches 1 per μm to where all do, is 0.02 eV.", "Up to 9 eV, the mean ε₂, smoothed by 0.1 eV, has 5 peaks, of which the lowest in energy and the most prominent are 13 at 2.5 eV, 0.55 at 5.6 eV, 0.62 at 6.2 eV and 3.5 at 8.6 eV.", "The mean index doesn't rise from 656 nm to 486, where it is 2.39 and 2.22, so it has no Abbe number.", "The mean indices, the absorption, its onsets and the efficiency are from n and k averaged over the three principal polarisations, whose permittivities are the eigenvalues of the complex tensor. The electronic permittivity is the mean of those eigenvalues in the static limit, and so needn't be the mean index squared.", "Sunlight (AM1.5G) offers 9.2 mA/cm² above the band gap of 2.28 eV, of which a film 500 nm thick on a mirror, with no reflection at its front, absorbs 7.4. With only the radiative loss of a perfect absorber with that gap, a film's efficiency would be 13.4%. That is as uncertain as the absorption near the edge.", "At photon energies where a polarisation has a negative ε₁ and an ε₂ under 0.05, it reflects light and hardly absorbs it, so its k counts as zero in the absorption, the onsets and the efficiency. That holds for a uniform film, and for these smeared lines, which have no far tails. Lines with tails could absorb much of that light, and so could a film of very fine grains, unless all three ε₁ are negative. Counting that k would raise the efficiency from 13.4 to 15.3%.", "The shift exceeds the gap that it corrects, so the strength of the absorption near the edge is uncertain. Where that absorption is strong, the index is uncertain too, even at long wavelengths. In a magnet one shift for all transitions is crude, and those within an ion's own shell, which colour many such crystals, are missing. r²SCAN misplaces the f levels of Eu, so the transitions from or to them are unreliable.", "The remaining notes are on the crystal's structure and ground state.", "The crystal's relaxation began in space group R-3 with 8 atoms in the primitive cell, and didn't keep that symmetry.", "Its Eu has a moment of about 6 μB, which marks it as trivalent, or nearly so. The real trivalent ion has no moment in its ground state, since its orbital moment, which is left out here, cancels its spin. r²SCAN also puts its one empty majority-spin 4f level at or just above the Fermi level, which closes any real gap or makes it far too narrow."]}, "run_times": {"this_property": ["HSE06 single point with band energies (8 atoms, 60 k-points, bands at 10 k-points, spin-polarised): 31 s on 16 vCPUs (Intel Xeon).", "r²SCAN single point with independent-particle optics (8 atoms, 392 k-points, 84 bands, k·p interpolation between the k-points, spin-polarised): 49 s on 16 vCPUs (Intel Xeon).", "r²SCAN single point with independent-particle optics (8 atoms, 392 k-points, 1 k-point for the optics, 27 empty bands, spin-polarised): 2.1 min on 16 vCPUs (Intel Xeon).", "Together these used 55 vCPU-minutes."]}}